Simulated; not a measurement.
{"formula": "BaSr3F8", "space_group": "Pm-3m", "property": "point defect", "of": {"defect": "Sr on Ba's site"}, "method": {"name": "HSE06 supercell at one k-point, with the atoms held where r²SCAN left them after a search in PBEsol, and corrected for its size", "program": "VASP 6.6.1, with our DFT code for the band gap and the permittivities, and pydefect 0.10.1 for the correction", "known_error": "This sort of defect wasn't checked systematically, but donors' levels deeper than 0.1 eV were 0.3 eV from measured ones on average, and anion vacancies' 0.5 eV; it binds localised holes less deeply than our study in r²SCAN, by up to 2 eV in the widest gaps."}, "notes": ["An electron that might trap itself beside it wasn't sought.", "The remaining notes are on the crystal's structure and ground state.", "The gap of a halide in r²SCAN is typically 25 to 35% too narrow, by our tests."], "caution": "Some of these results are doubtful; see the notes after them.", "structure": {"cell": {"a": 5.894}, "sites": [["Ba", "1a", 0, 0, 0], ["Sr", "3c", 0, 0.5, 0.5], ["F", "8g", 0.2574, 0.2574, 0.2574]], "relaxed_in": "r²SCAN", "starting_structure": "a calculated one from the Alexandria database"}, "values": {"stable_charges": null, "transition_levels": null}, "ground_state": {"method": "r²SCAN", "program": "our DFT code", "energy_above_hull_meV_per_atom": 14, "magnetic_order": "none"}, "notes_on_the_results": {"notes": ["Charges from +2 to −2 were calculated, in a supercell of 48 atoms whose images lie 10.2 Å apart. There, at one mean-value k-point, away from Γ, VASP relaxed 14 defect structures with PBEsol, and then, with r²SCAN, the best at each charge that the defect held. A relaxation stops, often at its first step in the second functional, once it is predicted to gain under 4 meV more in the first or 8 meV in the second, and that gain is counted. One that runs out of steps may have up to 50 meV left. The size correction (after Kumagai and Oba) uses a static permittivity of 7.0.", "VASP then ran HSE06 on two of the defect's structures and on the perfect cell, with the atoms held. Those are the states that were stable in r²SCAN or might become so, and the hybrid hasn't tested any other charge. The valence-band top is the perfect cell's highest level, moved by r²SCAN's step from its k-point to the true top, and the gap of 8.6 eV is HSE06's by our DFT code.", "Its levels in HSE06 aren't settled, since the study in r²SCAN, with self-interaction taken out, traps a hole on it, and the hybrid binds it less than that study does, and by under 0.6 eV if at all, on a structure from that study.", "Counting from the valence-band top, the study from r²SCAN's energies, in the same gap, has (+1/0) at 1.77 eV. That study's energy at a charge of +1 isn't plain r²SCAN's, whose self-interaction tends to spread a carrier. The trapped hole's energy is taken from its orbital, as calculated in the same structure without that carrier.", "These further numbers aren't settled. By HSE06's own states, at +1 and 0, (+1/0) lies 0.33 eV above the valence-band top."]}, "run_times": {"this_property": ["Our DFT code, r²SCAN single point (12 atoms, 54 k-points): 6 s on 4 vCPUs (AMD EPYC).", "Our DFT code, HSE06 single point (12 atoms, 32 k-points): 12 s on 16 vCPUs (AMD EPYC).", "Our DFT code, r²SCAN single point with band energies (12 atoms, 5×5×5 k-mesh, bands at 4 k-points): 7 s on 4 vCPUs (AMD EPYC).", "Our DFT code, r²SCAN DFPT Γ-point phonons, permittivity and Born charges with their ground state (12 atoms, 54 k-points, further k-points of its own for the field's response): 15 s on 16 vCPUs (AMD EPYC).", "pydefect, finite-size charge corrections, 16 runs: 2 to 3 s each on 4 vCPUs (AMD EPYC), summing to 43 s.", "Its runs, timed or not, include those on the perfect crystal, and the semilocal search for the defect's structures."]}}